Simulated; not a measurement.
{"formula": "Ru2Pt3", "space_group": "R-3m", "property": "optical response and colour of a metal", "method": {"name": "r²SCAN", "program": "dft", "known_error": "In our tests on 21 metals, its reflectance near 633 nm missed the measured one by 4 percentage points in the median, but by 19 to 28 in copper, TiN and AuAl₂, and in an earlier test by 38 in VN."}, "notes": ["The spectrum is that of independent particles, without local fields or spin–orbit coupling. The free electrons' damping isn't calculated, but taken as 0.1 eV. The transitions between bands are smeared by 0.1 eV, and their lifetimes, which would smooth peaks and dips, are left out.", "A reflectance is a flat surface's at normal incidence, and the colour is that of its mirror reflection in daylight. They and ε are means over polarisations. The film is free-standing and has that mean ε, and the sunlight is AM1.5G. The sphere is far smaller than the wavelength, and a value for a range is a mean over photon energy.", "The lowest plasmon is taken as the first energy at which ε₁ rises through zero with an ε₂ under 2, or under 5 if that zero is sharp."], "values": {"unscreened_plasma_energy_of_free_electrons_eV": 7.62, "least_unscreened_plasma_energy_over_polarisations_eV": 5.09, "polarisation_of_plasmon_and_onset": "across c", "lowest_plasmon_eV": null, "interband_onset_eV": null, "reflectance_percent": {"450 nm": 74, "550 nm": 78, "633 nm": 82, "650 nm": 82}, "permittivity_at_633_nm": {"ε1": -36, "ε2": 31}, "interband_ε2": {"0.5 eV": 187, "0.75 eV": 108, "1 eV": 74, "1.25 eV": 61, "1.5 eV": 59, "2 eV": 28, "3 eV": 16, "5 eV": 5.3}, "plasmonic_quality_−ε1/ε2_at_633_nm": 1.2, "colour_CIELAB": {"L*": 91, "a*": 2, "b*": 3, "C*": 4}, "sunlight_absorbed_by_an_opaque_piece_percent": 19, "daylight_through_a_10_nm_film_percent": 12, "width_of_hyperbolic_range_eV": 0.0, "absorption_of_a_small_sphere_in_water_um2_per_um3": {"400 to 700 nm": 7.5, "700 to 1350 nm": 1.6}, "mean_interband_ε2_from_800_to_2500_nm": 89}, "structure": {"cell": {"a": 2.724, "c": 34.09}, "sites": [["Ru", "6c", 0, 0, 0.1966], ["Pt", "3a", 0, 0, 0], ["Pt", "6c", 0, 0, 0.4034]], "relaxed_in": "r²SCAN", "starting_structure": "a calculated one from the Alexandria database"}, "ground_state": {"method": "r²SCAN", "program": "dft", "energy_above_hull_meV_per_atom": 18, "magnetic_order": "none"}, "notes_on_the_results": {"notes": ["The free electrons' plasma energy is 7.62 eV (8.6 across c and 5.1 along c). The plasmon is given for light polarised across c, where the crystal conducts best. That polarisation's ε₁ first rises through zero at 8.76 eV, but with an ε₂ of 3.2 that is too damped to count as a plasmon. With such a loss a zero counts only if its width is under a fifth of its energy, and this one's width is 5.07 eV. That polarisation has no plasmon up to 24 eV.", "For light polarised across c, the ε₂ of the transitions between bands is already over 1 at 0.3 eV, the lowest energy that is looked at, so no onset is given.", "The absorption of a small sphere of it in water has no strong, clear peak between 0.5 and 5 eV, but rises to 77 μm² per μm³ by 5 eV. The sphere's plasmon needs ε₁ near −3.5 and a small ε₂."]}, "run_times": {"this_property": ["r²SCAN single point with independent-particle optics (5 atoms, 1,024 k-points, 49 empty bands): 7.8 min on 4 vCPUs (AMD EPYC)."]}}